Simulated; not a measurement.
{"formula": "SrY2Ni4Ga2", "space_group": "C2/m", "property": "relaxed structure and formation energy", "method": {"name": "r²SCAN", "program": "dft", "known_error": "On alloys and other crystals with few anions or none in our tests, it missed measured formation enthalpies by 0.05 eV per atom and volumes by 1.5% on average. Its competing phases and elements may have used any of our builds. Put on one zero, their energies agreed within 0.13 meV per atom in nine of ten, but about one magnetic run in fifty ended in another state."}, "notes": ["A learned potential took the relaxation's first steps, and DFT finished it. No distortion of lower symmetry was looked for, except any that an order of spins or orbitals brings, so the crystal may be unstable against one.", "The hull is built from a list of measured and predicted phases of these elements, in the same method. Most of those were relaxed by a learned potential and then loosely by DFT, which in a few left the potential's cell as it was.", "In our tests the cohesive energies of 22 transition metals missed by 0.4 eV per atom on average, and a compound carries its elements' errors in proportion.", "The states at the Fermi level are averaged over about 0.1 eV.", "A label such as Ni1 counts that element's sites, in the structure's order.", "Our list of phases has no other structure of this formula, so none was compared."], "values": {"formation_energy_eV_per_atom": -0.465, "energy_above_hull_meV_per_atom": 39, "cohesive_energy_eV_per_atom": 4.28, "band_gap_eV": 0.0, "states_at_fermi_level_per_eV_per_atom": 0.61, "unenhanced_sommerfeld_coefficient_mJ_per_K2_per_mol_of_atoms": 1.43, "density_g_per_cm3": 6.36, "volume_Å3_per_atom": 18.55, "magnetic_order": "none", "dimensions_of_bonding": 3, "is_polar": false, "nearest_neighbours_Å": {"Ni–Ga": 2.38, "Y–Ni": 2.84, "Sr–Ni": 2.87}, "neighbours": {"Sr": "8 Ni (2 at 2.87, 4 at 3.22 and 2 at 3.28 Å, the nearest two 180° apart) and 6 Ga (4 at 3.47 and 2 at 3.48 Å)", "Y": "6 Ni (1 at 2.84, 2 at 2.87 and 3 at 2.99 Å), 4 Ga (1 at 3.10, 1 at 3.20 and 2 at 3.28 Å) and 3 Y (1 at 3.37 and 2 at 3.61 Å)", "Ni1": "2 Ga at 2.48 Å, 2 Ni at 2.52 and 2.63 Å, 5 Y (2 at 2.87 and 3 at 2.99 Å) and 1 Sr at 3.28 Å", "Ni2": "3 Ga (2 at 2.38 and 1 at 2.48 Å), 3 Ni (2 at 2.51 and 1 at 2.63 Å), 1 Y at 2.84 Å and 3 Sr (1 at 2.87 and 2 at 3.22 Å)", "Ga": "5 Ni (2 at 2.38 and 3 at 2.48 Å), 4 Y (1 at 3.10, 1 at 3.20 and 2 at 3.28 Å) and 3 Sr (2 at 3.47 and 1 at 3.48 Å) [icosahedron]"}, "shortest_distances_of_other_pairs_Å": {"Sr–Y": 3.74}, "lowest_mixture_of_other_formulas": [{"formula": "Y3Ni6Ga2", "space_group": "Im-3m", "share_of_atoms": 0.815, "formation_energy_eV_per_atom": -0.524, "structure_is_from": "the Materials Project"}, {"formula": "Sr8Ga7", "space_group": "P2_13", "share_of_atoms": 0.159, "formation_energy_eV_per_atom": -0.481, "structure_is_from": "the Materials Project"}, {"formula": "Sr", "share_of_atoms": 0.026}], "energy_above_that_mixture_meV_per_atom": 39}, "structure": {"cell": {"a": 10.343, "b": 4.09, "c": 7.998, "beta": 99.28}, "sites": [["Sr", "2a", 0, 0, 0], ["Y", "4i", 0.3779, 0, 0.6159], ["Ni", "4i", 0.0904, 0, 0.6257], ["Ni", "4i", 0.2577, 0, 0.9109], ["Ga", "4i", 0.3179, 0, 0.224]], "relaxed_in": "r²SCAN", "before_relaxation": {"source": "a calculated one from the Open Quantum Materials Database", "space_group": "C2/m", "cell": {"a": 10.304, "b": 4.113, "c": 8.107, "beta": 98.94}, "sites": [["Sr", "2a", 0, 0, 0], ["Y", "4i", 0.3771, 0, 0.6161], ["Ni", "4i", 0.0889, 0, 0.6249], ["Ni", "4i", 0.2601, 0, 0.9113], ["Ga", "4i", 0.3181, 0, 0.2254]]}}, "notes_on_the_results": {"notes": ["The formation energy is relative to fcc Sr (ferromagnetic in r²SCAN, unlike the real metal; the moments lower that metal by about 8 meV per Sr atom), hcp Y (ferromagnetic in r²SCAN, unlike the real metal; the moments lower that metal by about 40 meV per Y atom), ferromagnetic fcc Ni and α-Ga.", "No lower state came from starting with parallel or opposed spins."]}, "run_times": {"relaxation_and_ground_state": ["The learned potential PET-OMat, first guess at the structure, which DFT may not use (9 atoms): 8 s on 4 vCPUs (AMD EPYC).", "r²SCAN single point, 3 runs (9 atoms): from 12 s (200 k-points, light settings) to 16 s (60 k-points, spin-polarised) on 4 vCPUs (AMD EPYC), summing to 42 s.", "r²SCAN single point, 9 runs: from 9 s (9 atoms, 200 k-points, spin-polarised, light settings) to 27 s (18 atoms, 120 k-points, spin-polarised, light settings) on 16 vCPUs (AMD EPYC), summing to 2.2 min.", "r²SCAN relaxation (9 atoms, 240 k-points, 5 steps): 12 s on 16 vCPUs (AMD EPYC).", "r²SCAN single point with band energies (9 atoms, 288 k-points, bands at 377 k-points): 16 s on 16 vCPUs (AMD EPYC).", "Together these used 45 vCPU-minutes."]}}